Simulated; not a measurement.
{"formula": "As2SeS2", "space_group": "P2_1/c", "property": "surface energy and band edges", "of": {"face": "(1 1 0)", "termination": "As, with Se at 0.08 Å beneath it as cut"}, "method": {"name": "r²SCAN+rVV10 on a slab, with HSE06 for the band edges that are marked so", "program": "dft", "known_error": "In our tests on ten faces, ionisation energies were on average 0.4 eV off in HSE06 and 0.8 in r²SCAN, and up to 1.1 and 1.7 too low (MgO), and seven faces' affinities 0.3 and 0.4 eV off on average, and up to 0.9 and 1.2; the surface energy is untested."}, "notes": ["Layers, chains or molecules can stay where the learned potential left them, with forces under the limit, so the outer atoms' moves are unsure.", "The cut breaks 1.6 As–Se (2.45 Å) bonds per nm², for the two new faces together.", "The slab is bare and stoichiometric. A learned potential (PET-OMat) chose its cut and starting positions, from which r²SCAN+rVV10 relaxed it, with its middle held. A reconstruction may have been missed.", "The remaining notes are on the crystal's structure and ground state.", "The gap in r²SCAN+rVV10 is typically 20 to 30% too narrow, by our tests."], "caution": "Some of these results are doubtful; see the notes after them.", "values": {"surface_energy_J_per_m2": 0.27, "ionisation_energy_eV": 5.48, "electron_affinity_eV": 4.25, "ionisation_energy_hse06_eV": 5.78, "electron_affinity_hse06_eV": 3.99, "gap_at_face_eV": 1.23, "tensile_surface_stress_averaged_over_directions_N_per_m": 0.1, "outer_atoms_move_out_from_slab_middle_A": {"As": 0.16}}, "structure": {"cell": {"a": 4.483, "b": 9.458, "c": 11.921, "beta": 107.48}, "sites": [["As", "4e", 0.053, 0.1288, 0.2785], ["As", "4e", 0.2881, 0.673, 0.9833], ["Se", "4e", 0.1802, 0.0825, 0.6633], ["S", "4e", 0.0602, 0.7044, 0.5987], ["S", "4e", 0.3688, 0.6313, 0.3831]], "relaxed_in": "r²SCAN+rVV10", "starting_structure": "a calculated one from the Alexandria database", "slab": {"atoms": 100, "thickness_A": 19.5, "surface_cell": {"a": 10.47, "b": 11.92, "gamma": 82.6}}}, "ground_state": {"method": "r²SCAN+rVV10", "program": "dft", "energy_above_hull_meV_per_atom": 20, "magnetic_order": "none"}, "notes_on_the_results": {"notes": ["Relaxing forms new As–Se bonds of 2.42 Å in place of severed ones.", "It moves As atoms by up to 1.8 Å, so the values are of a face that has rearranged, and may no longer end as it was cut.", "Another cut of this face gives 0.34 J/m².", "The remaining notes are on the crystal's structure and ground state.", "The crystal lies 20 meV per atom above another structure of this formula, one from our own calculations in space group P2_1/c too but with its atoms arranged differently."]}, "run_times": {"this_property": ["The learned potential PET-OMat, first guess at the structure, which DFT may not use (20 atoms): 10 s on 4 vCPUs (Intel Xeon).", "The learned potential PET-OMat, screening and relaxations of candidate slabs, 3 runs (at most 128 atoms): from 2.6 min (1 face) to 5.4 min (14 faces) on 16 vCPUs, summing to 11 min.", "r²SCAN+rVV10 relaxation in a fixed cell, 10 runs (4 k-points, cell with vacuum): from 52 s (60 atoms, 6 steps) to 8.1 min (100 atoms, 11 steps) on 16 vCPUs, summing to 34 min.", "r²SCAN+rVV10 single point, 3 runs: from 16 s (20 atoms, 28 k-points) to 66 s (60 atoms, 6 k-points, cell with vacuum) on 4 vCPUs, summing to 1.7 min.", "r²SCAN+rVV10 single point, 15 runs: from 9 s (20 atoms, 42 k-points) to 1.8 min (100 atoms, 6 k-points, cell with vacuum) on 16 vCPUs (AMD EPYC), summing to 12 min.", "r²SCAN+rVV10 single point with band energies, 6 runs: from 9 s (20 atoms, 45 k-points, bands at 1 k-point) to 3.7 min (100 atoms, 6 k-points, bands at 12 k-points, cell with vacuum) on 16 vCPUs (AMD EPYC), summing to 13 min.", "r²SCAN+rVV10 single point with band energies (20 atoms, 20 k-points, bands at 1 k-point): 15 s on 4 vCPUs (AMD EPYC).", "HSE06 single point with band energies (20 atoms, 45 k-points, bands at 2 k-points): 35 s on 32 vCPUs (AMD EPYC).", "HSE06 single point, 5 runs (60 atoms, cell with vacuum): from 42 min (2 k-points) to 4.0 h (4 k-points) on 32 vCPUs (AMD EPYC), summing to 10 h.", "Together these used 347 vCPU-hours.", "These runs were for 5 cuts of its faces together."]}}